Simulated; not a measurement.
{"series": "AlN with 4 Zn on cation sites and 4 X on cation sites, in a cell of 48 formula units, as a film at +3% strain", "what_changes": "the element X", "about": "These values are gathered from the members' own records, and the series may have further members that aren't given here. A pair of members is compared in the methods that have both. The methods disagree on it if two put it in opposite orders, each by more than any stated margin, and it's otherwise too close to tell if one is within that margin. Signs are counted likewise. A percentage is null where the mean size is within the margin. Agreement between methods doesn't show that they're right.", "quantities": [{"quantity": "the wurtzite phase's gap, in eV", "methods_and_checks": ["DFT, from structures that the learned potential PET-MAD proposed. Each semilocal functional has its own relaxations, and any other method is a single point on those of r²SCAN+rVV10. A film is a bulk cell, strained from its own composition's stress-free wurtzite phase. The gap counts a defect's level. The nearest checks against measurements follow. The HSE06 gap, against AlScN, AlBN, AlYN and ZnMgO films: 12% off on 13 values (mark 10%); the changes are 39% off; 7 of 8 go the right way. This missed our marks."], "members": [{"member": "Ti", "r²SCAN+rVV10": 1.9, "r²SCAN": 1.91, "PBEsol": 1.64, "LDA": 1.62, "HSE06": 2.86}, {"member": "Zr", "r²SCAN+rVV10": 2.61, "r²SCAN": 2.63, "PBEsol": 2.24, "LDA": 2.22, "HSE06": 3.43}, {"member": "Hf", "r²SCAN+rVV10": 2.86, "r²SCAN": 2.89, "PBEsol": 2.45, "LDA": 2.42, "HSE06": 3.67}, {"member": "Si", "r²SCAN+rVV10": 3.4, "r²SCAN": 3.41, "PBEsol": 2.76, "LDA": 3.0, "HSE06": 4.21}], "agreement": {"margin": 0.03, "all methods": {"on_each_member's_sign": {"agree": 4, "disagree": 0}, "on_each_pair's_order": {"agree": 6, "disagree": 0}}, "r²SCAN against r²SCAN+rVV10": {"on_each_member's_sign": {"agree": 4, "disagree": 0}, "on_each_pair's_order": {"agree": 6, "disagree": 0}, "mean_difference": 0.0175, "mean_absolute_difference_as_percent_of_the_mean_size": 0.6, "mean_absolute_difference_in_changes_between_members_as_percent_of_their_mean_size": 1.5}, "PBEsol against r²SCAN+rVV10": {"on_each_member's_sign": {"agree": 4, "disagree": 0}, "on_each_pair's_order": {"agree": 6, "disagree": 0}, "mean_difference": -0.42, "mean_absolute_difference_as_percent_of_the_mean_size": 15.6, "mean_absolute_difference_in_changes_between_members_as_percent_of_their_mean_size": 24.8}, "LDA against r²SCAN+rVV10": {"on_each_member's_sign": {"agree": 4, "disagree": 0}, "on_each_pair's_order": {"agree": 6, "disagree": 0}, "mean_difference": -0.377, "mean_absolute_difference_as_percent_of_the_mean_size": 14.0, "mean_absolute_difference_in_changes_between_members_as_percent_of_their_mean_size": 10.3}, "HSE06 against r²SCAN+rVV10": {"on_each_member's_sign": {"agree": 4, "disagree": 0}, "on_each_pair's_order": {"agree": 6, "disagree": 0}, "mean_difference": 0.85, "mean_absolute_difference_as_percent_of_the_mean_size": 31.6, "mean_absolute_difference_in_changes_between_members_as_percent_of_their_mean_size": 9.7}}}, {"quantity": "the barrier to uniform reversal by the layered hexagonal structure, in meV per formula unit", "methods_and_checks": ["DFT, from structures that the learned potential PET-MAD proposed. Each semilocal functional has its own relaxations, and any other method is a single point on those of r²SCAN+rVV10. A film is a bulk cell, strained from its own composition's stress-free wurtzite phase. A barrier is its top over the starting state, so it leaves out the larger climb from any lower structure on the way. Barriers have no measured values. The nearest checks against measurements follow, for r²SCAN+rVV10. The steepest slope of a uniform reversal's energy against its polarisation, in stress-free cells, against alloy films' coercive fields: 4.0 times as large on 9 values (mark 50%). This missed our marks. In clamped AlScN it's 6 times. Films switch by nuclei and moving walls. That slope's relative changes, against those of coercive fields: the changes are 39% off; 12 of 14 go the right way. This met our marks."], "members": [{"member": "Ti", "r²SCAN+rVV10": 160.8, "r²SCAN": 169.9, "PBEsol": 132.0, "LDA": 129.2, "HSE06": 162.5}, {"member": "Zr", "r²SCAN+rVV10": 172.6, "r²SCAN": 180.4, "PBEsol": 142.5, "LDA": 142.2, "HSE06": 171.6}, {"member": "Hf", "r²SCAN+rVV10": 170.0, "r²SCAN": 178.1, "PBEsol": 141.7, "LDA": 141.1, "HSE06": 173.5}, {"member": "Si", "r²SCAN+rVV10": 249.1, "r²SCAN": 257.2, "PBEsol": 215.8, "LDA": 216.3, "HSE06": 249.5}], "agreement": {"margin": 2.0, "all methods": {"on_each_member's_sign": {"agree": 4, "disagree": 0}, "on_each_pair's_order": {"agree": 5, "disagree": 0, "too_close_to_tell": 1}}, "r²SCAN against r²SCAN+rVV10": {"on_each_member's_sign": {"agree": 4, "disagree": 0}, "on_each_pair's_order": {"agree": 6, "disagree": 0}, "mean_difference": 8.27, "mean_absolute_difference_as_percent_of_the_mean_size": 4.4, "mean_absolute_difference_in_changes_between_members_as_percent_of_their_mean_size": 1.5}, "PBEsol against r²SCAN+rVV10": {"on_each_member's_sign": {"agree": 4, "disagree": 0}, "on_each_pair's_order": {"agree": 5, "disagree": 0, "too_close_to_tell": 1}, "mean_difference": -30.1, "mean_absolute_difference_as_percent_of_the_mean_size": 16.0, "mean_absolute_difference_in_changes_between_members_as_percent_of_their_mean_size": 6.1}, "LDA against r²SCAN+rVV10": {"on_each_member's_sign": {"agree": 4, "disagree": 0}, "on_each_pair's_order": {"agree": 5, "disagree": 0, "too_close_to_tell": 1}, "mean_difference": -30.9, "mean_absolute_difference_as_percent_of_the_mean_size": 16.4, "mean_absolute_difference_in_changes_between_members_as_percent_of_their_mean_size": 4.8}, "HSE06 against r²SCAN+rVV10": {"on_each_member's_sign": {"agree": 4, "disagree": 0}, "on_each_pair's_order": {"agree": 5, "disagree": 0, "too_close_to_tell": 1}, "mean_difference": 1.15, "mean_absolute_difference_as_percent_of_the_mean_size": 0.9, "mean_absolute_difference_in_changes_between_members_as_percent_of_their_mean_size": 5.5}}}, {"quantity": "the barrier on the lowest free path found, in meV per formula unit", "methods_and_checks": ["DFT, from structures that the learned potential PET-MAD proposed. Each semilocal functional has its own relaxations, and any other method is a single point on those of r²SCAN+rVV10. A film is a bulk cell, strained from its own composition's stress-free wurtzite phase. A barrier is its top over the starting state, so it leaves out the larger climb from any lower structure on the way. On a free path the rows of atoms needn't reverse in step, so its barrier depends on the cell's size. The main method is r²SCAN+rVV10. The other methods have only the saddle that is highest in the main one. Barriers have no measured values. The nearest checks against measurements follow, for r²SCAN+rVV10. The steepest slope of a uniform reversal's energy against its polarisation, in stress-free cells, against alloy films' coercive fields: 4.0 times as large on 9 values (mark 50%). This missed our marks. In clamped AlScN it's 6 times. Films switch by nuclei and moving walls. That slope's relative changes, against those of coercive fields: the changes are 39% off; 12 of 14 go the right way. This met our marks."], "members": [{"member": "Ti", "r²SCAN+rVV10": 68.4, "r²SCAN": 66.2, "PBEsol": 65.0, "LDA": 67.3, "HSE06": 66.0}, {"member": "Zr", "r²SCAN+rVV10": 67.5, "r²SCAN": 66.1, "PBEsol": 62.9, "LDA": 64.5, "HSE06": 65.8}, {"member": "Hf", "r²SCAN+rVV10": 69.7, "r²SCAN": 68.4, "PBEsol": 65.1, "LDA": 66.9, "HSE06": 68.1}, {"member": "Si", "r²SCAN+rVV10": 78.2, "r²SCAN": 75.7, "PBEsol": 73.9, "LDA": 76.6, "HSE06": 75.3}], "agreement": {"margin": 2.0, "all methods": {"on_each_member's_sign": {"agree": 4, "disagree": 0}, "on_each_pair's_order": {"agree": 4, "disagree": 0, "too_close_to_tell": 2}}, "r²SCAN against r²SCAN+rVV10": {"on_each_member's_sign": {"agree": 4, "disagree": 0}, "on_each_pair's_order": {"agree": 4, "disagree": 0, "too_close_to_tell": 2}, "mean_difference": -1.85, "mean_absolute_difference_as_percent_of_the_mean_size": 2.6, "mean_absolute_difference_in_changes_between_members_as_percent_of_their_mean_size": 13.2}, "PBEsol against r²SCAN+rVV10": {"on_each_member's_sign": {"agree": 4, "disagree": 0}, "on_each_pair's_order": {"agree": 4, "disagree": 0, "too_close_to_tell": 2}, "mean_difference": -4.23, "mean_absolute_difference_as_percent_of_the_mean_size": 6.0, "mean_absolute_difference_in_changes_between_members_as_percent_of_their_mean_size": 11.7}, "LDA against r²SCAN+rVV10": {"on_each_member's_sign": {"agree": 4, "disagree": 0}, "on_each_pair's_order": {"agree": 4, "disagree": 0, "too_close_to_tell": 2}, "mean_difference": -2.13, "mean_absolute_difference_as_percent_of_the_mean_size": 3.0, "mean_absolute_difference_in_changes_between_members_as_percent_of_their_mean_size": 20.7}, "HSE06 against r²SCAN+rVV10": {"on_each_member's_sign": {"agree": 4, "disagree": 0}, "on_each_pair's_order": {"agree": 4, "disagree": 0, "too_close_to_tell": 2}, "mean_difference": -2.15, "mean_absolute_difference_as_percent_of_the_mean_size": 3.0, "mean_absolute_difference_in_changes_between_members_as_percent_of_their_mean_size": 13.8}}}, {"quantity": "the polarisation that reverses by the layered hexagonal structure, in μC/cm²", "methods_and_checks": ["DFT, from structures that the learned potential PET-MAD proposed. Each semilocal functional has its own relaxations, and any other method is a single point on those of r²SCAN+rVV10. A film is a bulk cell, strained from its own composition's stress-free wurtzite phase. The nearest checks against measurements follow, for r²SCAN+rVV10. The polarisation, against the remanent one of AlScN, AlBN, AlYN, AlGdN, GaScN and ZnMgO films: 7% off on 15 values (mark 10%); the changes are 37% off; 6 of 6 go the right way. This met our marks."], "members": [{"member": "Ti", "r²SCAN+rVV10": 115.2, "r²SCAN": 115.6, "PBEsol": 113.1, "LDA": 114.2}, {"member": "Zr", "r²SCAN+rVV10": 109.7, "r²SCAN": 110.0, "PBEsol": 107.6, "LDA": 108.8}, {"member": "Hf", "r²SCAN+rVV10": 109.9, "r²SCAN": 110.3, "PBEsol": 107.9, "LDA": 109.3}, {"member": "Si", "r²SCAN+rVV10": 122.9, "r²SCAN": 122.9, "PBEsol": 121.2, "LDA": 123.0}], "agreement": {"margin": 0.3, "all methods": {"on_each_member's_sign": {"agree": 4, "disagree": 0}, "on_each_pair's_order": {"agree": 5, "disagree": 0, "too_close_to_tell": 1}}, "r²SCAN against r²SCAN+rVV10": {"on_each_member's_sign": {"agree": 4, "disagree": 0}, "on_each_pair's_order": {"agree": 5, "disagree": 0, "too_close_to_tell": 1}, "mean_difference": 0.275, "mean_absolute_difference_as_percent_of_the_mean_size": 0.2, "mean_absolute_difference_in_changes_between_members_as_percent_of_their_mean_size": 2.9}, "PBEsol against r²SCAN+rVV10": {"on_each_member's_sign": {"agree": 4, "disagree": 0}, "on_each_pair's_order": {"agree": 5, "disagree": 0, "too_close_to_tell": 1}, "mean_difference": -1.98, "mean_absolute_difference_as_percent_of_the_mean_size": 1.7, "mean_absolute_difference_in_changes_between_members_as_percent_of_their_mean_size": 2.9}, "LDA against r²SCAN+rVV10": {"on_each_member's_sign": {"agree": 4, "disagree": 0}, "on_each_pair's_order": {"agree": 5, "disagree": 0, "too_close_to_tell": 1}, "mean_difference": -0.6, "mean_absolute_difference_as_percent_of_the_mean_size": 0.6, "mean_absolute_difference_in_changes_between_members_as_percent_of_their_mean_size": 8.0}}}]}